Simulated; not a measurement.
{"formula": "Sc2O3", "space_group": "Ia-3", "property": "a dopant's or impurity's charge states, levels and formation energy", "of": {"defect": "interstitial Ti"}, "series": ["Guests between the atoms in Sc2O3 (Ia-3)", "Ti between the atoms in different crystals"], "results": {"r²SCAN": {"method": {"name": "r²SCAN supercell at one k-point, searched from several starting structures in PBEsol, corrected for its size, and set against HSE06's band edges, with the energies of the states that are stable or nearly so from a larger supercell of 160 atoms", "program": "VASP 6.6.1 for the supercells and the alignment of the band edges, and our DFT code for the host's permittivities, gap in HSE06 and competing phases, with our own scripts for the search, the relaxations and the size correction", "known_error": "As it's run here, against 10 measured levels of interstitials (all in Si or Ge), this method was 0.08 eV off on average, or 7% of the gap (18% at worst), where guessing mid-gap is 27% off. Any that it didn't find in the gap (2) count as at its edge. That passed our mark. The tests of the method as it's run here weren't blind: the calculation, and our rules for which values count, were refined after results on those cases had been seen, though nothing was fitted to them. Formation energies were checked only for 8 interstitial 3d metals in Si, and were 0.43 eV (16%) from measured ones on average, and mostly too low.", "formation_energies": "They are VASP's, all lowered by 0.23 eV, which is our DFT code's difference from it on single points at a charge of +3, each with its own elements. That is because VASP's PAW files here are lighter."}, "values": {"host_band_gap_in_HSE06_eV": 5.69, "stable_charges": [4, 3, 2, 1, 0, -1, -2], "transition_levels": [{"charges": "+4/+3", "above_valence_band_eV": 2.54, "below_conduction_band_eV": 3.15}, {"charges": "+3/+2", "above_valence_band_eV": 3.09, "below_conduction_band_eV": 2.61}, {"charges": "+2/+1", "above_valence_band_eV": 4.06, "below_conduction_band_eV": 1.63}, {"charges": "+1/0", "above_valence_band_eV": 4.59, "below_conduction_band_eV": 1.1}, {"charges": "0/-1", "above_valence_band_eV": 5.14, "below_conduction_band_eV": 0.55}, {"charges": "-1/-2", "above_valence_band_eV": 5.54, "below_conduction_band_eV": 0.16}], "formation_energy_with_fermi_level_at_valence_band_top_eV": {"+4": -10.74, "+3": -8.2, "+2": -5.11, "+1": -1.05, "0": 3.55, "-1": 8.69, "-2": 14.22}, "formation_energy_with_fermi_level_in_mid_gap_eV": 0.34, "growth_for_these_energies": {"favours_the_defect": "most", "chemical_potentials_from_elements_at_0_K_eV": {"Ti": 0.0}, "in_equilibrium_with": ["elemental Ti"]}, "unpaired_electrons": {"+4": 0, "+3": 1, "+2": 2, "+1": null, "0": 0, "-1": 1, "-2": 0}, "capture_of_a_carrier": {"charge_before": 2, "captures": "hole", "zero_phonon_line_eV": 3.09, "relaxation_energy_eV": 1.21, "mean_phonon_energy_meV": null, "huang_rhys_factor": null, "classical_barrier_to_nonradiative_capture_eV": null, "emission_peak_if_radiative_eV": 1.88, "emission_width_at_300_K_eV": 0.7}}, "bader_charges": {"method": "Bader's partition of r²SCAN's density in our DFT code, on VASP's structures and spins, in units of e. They are usually much smaller than formal charges.", "by_the_cell's_charge": {"+4": {"guest": 2.23, "nearest_neighbours": [{"element": "O", "count": 6, "mean_charge": -1.35, "in_the_perfect_crystal": -1.4}]}, "+3": {"guest": 1.95, "nearest_neighbours": [{"element": "O", "count": 6, "mean_charge": -1.38, "in_the_perfect_crystal": -1.4}]}, "+2": {"guest": 1.6, "nearest_neighbours": [{"element": "O", "count": 6, "mean_charge": -1.41, "in_the_perfect_crystal": -1.4}]}, "+1": {"guest": 1.24, "nearest_neighbours": [{"element": "O", "count": 6, "mean_charge": -1.42, "in_the_perfect_crystal": -1.4}]}, "0": {"guest": 1.23, "nearest_neighbours": [{"element": "O", "count": 6, "mean_charge": -1.42, "in_the_perfect_crystal": -1.4}]}, "−1": {"guest": 1.0, "nearest_neighbours": [{"element": "Sc", "count": 6, "mean_charge": 1.91, "in_the_perfect_crystal": 2.09}, {"element": "O", "count": 6, "mean_charge": -1.43, "in_the_perfect_crystal": -1.4}]}, "−2": {"guest": 0.84, "nearest_neighbours": [{"element": "Sc", "count": 6, "mean_charge": 1.88, "in_the_perfect_crystal": 2.09}, {"element": "O", "count": 6, "mean_charge": -1.44, "in_the_perfect_crystal": -1.4}]}}}, "second_code": {"method": "Our DFT code repeated the stable states in r²SCAN as single points on VASP's structures and spins, with its own PAW files and its own energies of the elements. It then searched each for a lower electronic state, with the spin free and the atoms held. The structures, the band edges, any change in a larger supercell and any hydrogen-like estimate are taken from the first calculation, so those aren't checked.", "levels_above_valence_band": {"(+4/+3)": {"VASP_eV": 2.54, "dft_eV": 2.6, "difference_as_percent_of_the_gap": 1.0}, "(+3/+2)": {"VASP_eV": 3.09, "dft_eV": 3.09, "difference_as_percent_of_the_gap": 0.1}, "(+2/+1)": {"VASP_eV": 4.06, "dft_eV": 4.09, "difference_as_percent_of_the_gap": 0.5}, "(+1/0)": {"VASP_eV": 4.59, "dft_eV": 4.61, "difference_as_percent_of_the_gap": 0.2}, "(0/−1)": {"VASP_eV": 5.14, "dft_eV": 5.13, "difference_as_percent_of_the_gap": -0.2}, "(−1/−2)": {"VASP_eV": 5.54, "dft_eV": 5.52, "difference_as_percent_of_the_gap": -0.3}}, "formation_energy_from_the_elements_in_mid_gap": {"dft_eV": 0.34, "difference_as_percent": -40.2}, "search_by_charge": {"+4": "It found no state more than 0.05 eV lower.", "+3": "It found no state more than 0.05 eV lower.", "+2": "It found no state more than 0.05 eV lower.", "+1": "It found no state more than 0.05 eV lower.", "0": "It found no state more than 0.05 eV lower.", "−1": "It found no state more than 0.05 eV lower.", "−2": "It found no state more than 0.05 eV lower."}}, "g0w0": {"method": "Our DFT code ran G₀W₀ from r²SCAN, without spin–orbit coupling, on the host's own cell, with a k-mesh of 2×2×2, and on the defect's closed shells, with the supercell's 80 sites and one k-point. A closed shell's quasiparticle gives the level with the atoms held, and our own code corrects that for the cell's size, taking its charge as a point. VASP's energy of the relaxation that follows is added where an electron leaves, and subtracted where one arrives. A level that takes several electrons at once is the mean of its steps. These levels weren't converged in the cell's size or checked against measurements, and a d or f level can depend strongly on the functional from which G₀W₀ starts.", "host's_gap_eV": 6.34, "levels": {"(+4/+3)": {"r²SCAN's_level_as_percent_of_HSE06's_gap": 45, "G₀W₀'s_level_above_its_valence_band_eV": 2.7, "as_percent_of_its_gap": 43, "steps": [{"from_charge": 4, "to_charge": 3, "G₀W₀'s_level_with_the_atoms_held_eV": 3.61, "r²SCAN's_relaxation_energy_eV": 0.95, "change_in_a_larger_supercell_eV": 0.04}]}, "(0/−1)": {"r²SCAN's_level_as_percent_of_HSE06's_gap": 90, "G₀W₀'s_level_above_its_valence_band_eV": 5.54, "as_percent_of_its_gap": 87, "steps": [{"from_charge": 0, "to_charge": -1, "G₀W₀'s_level_with_the_atoms_held_eV": 5.95, "r²SCAN's_relaxation_energy_eV": 0.43, "change_in_a_larger_supercell_eV": 0.01}]}, "(−1/−2)": {"r²SCAN's_level_as_percent_of_HSE06's_gap": 97, "doubt": "Our DFT code warned of this quasiparticle, or it mixes several of r²SCAN's orbitals.", "G₀W₀'s_level_above_its_valence_band_eV": 6.05, "as_percent_of_its_gap": 95, "steps": [{"from_charge": -2, "to_charge": -1, "G₀W₀'s_level_with_the_atoms_held_eV": 5.67, "r²SCAN's_relaxation_energy_eV": 0.39, "change_in_a_larger_supercell_eV": -0.01}]}}}}, "HSE06": {"method": {"name": "HSE06 supercell at one k-point, with the atoms relaxed from where r²SCAN left them after a search in PBEsol, and also from where the other hybrid did, and corrected for its size, with r²SCAN's changes of energy in a larger supercell of 160 atoms", "program": "Our DFT code, after the semilocal runs in VASP 6.6.1, with our own scripts for the search, the relaxations and the size correction", "known_error": "As it's run here, against 9 measured levels of interstitials (all in Si or Ge), this method was 0.13 eV off on average, or 12% of the gap (28% at worst), where guessing mid-gap is 26% off. Any that it didn't find in the gap (2) count as at its edge. That missed our pass mark, since it lacked over a fifth of the levels. It gave no value for 1 more. The tests of the method as it's run here weren't blind: the calculation, and our rules for which values count, were refined after results on those cases had been seen, though nothing was fitted to them."}, "values": {"host_band_gap_eV": 5.71, "stable_charges": [4, 3, 2, 1, 0, -1], "transition_levels": [{"charges": "+4/+3", "above_valence_band_eV": 2.48, "below_conduction_band_eV": 3.24}, {"charges": "+3/+2", "above_valence_band_eV": 3.13, "below_conduction_band_eV": 2.58}, {"charges": "+2/+1", "above_valence_band_eV": 4.31, "below_conduction_band_eV": 1.4}, {"charges": "+1/0", "above_valence_band_eV": 5.07, "below_conduction_band_eV": 0.65}, {"charges": "0/-1", "above_valence_band_eV": 5.46, "below_conduction_band_eV": 0.25}], "capture_of_a_carrier": {"charge_before": 2, "captures": "hole", "zero_phonon_line_eV": 3.13, "relaxation_energy_eV": 1.09, "mean_phonon_energy_meV": null, "huang_rhys_factor": null, "classical_barrier_to_nonradiative_capture_eV": null, "emission_peak_if_radiative_eV": 2.04, "emission_width_at_300_K_eV": 0.69}}}, "DD-RSH-CAM": {"method": {"name": "DD-RSH-CAM supercell at one k-point, with the atoms relaxed from where r²SCAN left them after a search in PBEsol, and corrected for its size, with r²SCAN's changes of energy in a larger supercell of 160 atoms", "program": "Our DFT code, after the semilocal runs in VASP 6.6.1, with our own scripts for the search, the relaxations and the size correction", "known_error": "As it's run here, against 9 measured levels of interstitials (all in Si or Ge), this method was 0.23 eV off on average, or 20% of the gap (54% at worst), and mostly too high, where guessing mid-gap is 26% off. Any that it didn't find in the gap (2) count as at its edge. That missed our pass mark, since it lacked over a fifth of the levels. It gave no value for 1 more. The tests of the method as it's run here weren't blind: the calculation, and our rules for which values count, were refined after results on those cases had been seen, though nothing was fitted to them."}, "values": {"host_band_gap_eV": 7.28, "stable_charges": [4, 3, 2, 1, 0, -1, -2], "transition_levels": [{"charges": "+4/+3", "above_valence_band_eV": 3.13, "below_conduction_band_eV": 4.15}, {"charges": "+3/+2", "above_valence_band_eV": 3.97, "below_conduction_band_eV": 3.31}, {"charges": "+2/+1", "above_valence_band_eV": 5.39, "below_conduction_band_eV": 1.89}, {"charges": "+1/0", "above_valence_band_eV": 6.46, "below_conduction_band_eV": 0.82}, {"charges": "0/-1", "above_valence_band_eV": 6.6, "below_conduction_band_eV": 0.68}, {"charges": "-1/-2", "above_valence_band_eV": 6.81, "below_conduction_band_eV": 0.47}], "capture_of_a_carrier": {"charge_before": 2, "captures": "hole", "zero_phonon_line_eV": 3.97, "relaxation_energy_eV": 1.24, "mean_phonon_energy_meV": null, "huang_rhys_factor": null, "classical_barrier_to_nonradiative_capture_eV": null, "emission_peak_if_radiative_eV": 2.73, "emission_width_at_300_K_eV": 0.74}}}}, "formation_energy_from_the_elements_in_mid_gap": {"about": "The guest comes from its element at 0 K, and any atom that it replaces returns to its own, so no compound limits their chemical potentials. The Fermi level is in the middle of HSE06's gap, and each method has its own lowest charge there. The elements have r²SCAN's structures and magnetic orders in each method, but for weak moments and moves worth under 0.05 eV, and any change that r²SCAN found in a larger supercell is added in each. Unless it's noted otherwise, the r²SCAN and rev-vdW-DF2 values are VASP's, shifted by our DFT code's difference from it on single points in r²SCAN. The HSE06 value comes from the same code and supercells as its levels, with no dispersion forces. The rev-vdW-DF2 value comes from single points in VASP on r²SCAN's structures and spins, at each charge within 0.5 eV of the lowest in r²SCAN. HSE06's and rev-vdW-DF2's formation energies haven't been checked against measurements. HSE06's value rests on elemental Ti, and a hybrid is poorly suited to a metal with partly filled d bands. The shift of VASP's values is 0.23 eV downwards.", "r²SCAN": {"program": "VASP, shifted towards our DFT code", "charge": 3, "energy_eV": 0.34}, "HSE06": {"program": "our DFT code", "charge": 3, "energy_eV": 0.04, "by_charge_with_fermi_level_at_valence_band_top_eV": {"+4": -11.01, "+3": -8.53, "+2": -5.4, "+1": -1.09, "0": 3.98, "−1": 9.44}}, "rev-vdW-DF2": {"program": "VASP, shifted towards our DFT code", "charge": 3, "energy_eV": 0.75}, "agreement": {"on_the_sign": "too near zero to tell", "spread_eV": 0.71, "spread_as_percent_of_the_mean_size": 188}}, "explaining_quantities": {"about": "These are for the first supercell, and the charges that came out stable, except those whose energy is only an estimate. Each functional relaxes from the last one's structure, and stops once it's predicted to gain under 8 meV more (16 in r²SCAN, after its first step), so distances may be a few hundredths of an Å off its own minimum, or still the last one's. One k-point can split bonds that should be equal, by as much as 6% for a soft centre in a narrow gap, and so a splitting of that size doesn't show a real distortion. A guest's move off its site may be false too. Orbitals are Kohn–Sham ones at the supercell's one k-point, which misses the band edges, and count from that functional's own valence-band top with no correction for the cell's charge, so they aren't transition levels. The nearest atoms needn't all be bonded.", "host_band_edges_on_r²SCAN's_structure_with_the_mean_potentials_aligned": {"r²SCAN": {"valence_band_top_eV": 0.0, "conduction_band_bottom_eV": 4.45}, "HSE06": {"valence_band_top_eV": -0.68, "conduction_band_bottom_eV": 5.02}}, "host_static_permittivity_in_r²SCAN_principal_values": [15.6, 15.6, 15.6], "r²SCAN": {"moments_and_shares": "within VASP's atomic spheres", "by_charge": {"+4": {"no_atom_moved_in_this_functional": true, "nearest_atoms_Å": {"O": [1.92, 1.92, 1.92, 2.06, 2.06, 2.06]}, "largest_move_of_a_host_atom_Å": 0.61, "the_cell's_moment_μB": 0, "highest_filled_orbital": {"eV": -0.21, "percent_on_the_guest": 0}, "lowest_empty_orbital": {"eV": 2.84, "percent_on_the_guest": 72}}, "+3": {"nearest_atoms_Å": {"O": [1.99, 1.99, 1.99, 2.13, 2.13, 2.13]}, "largest_move_of_a_host_atom_Å": 0.51, "the_cell's_moment_μB": 1, "moment_on_the_guest_μB": 0.72, "highest_filled_orbital": {"eV": 2.23, "percent_on_the_guest": 68}, "lowest_empty_orbital": {"eV": 3.26, "percent_on_the_guest": 70}}, "+2": {"nearest_atoms_Å": {"O": [2.1, 2.1, 2.1, 2.1, 2.1, 2.1]}, "largest_move_of_a_host_atom_Å": 0.19, "the_cell's_moment_μB": 2, "moment_on_the_guest_μB": 1.32, "highest_filled_orbital": {"eV": 2.37, "percent_on_the_guest": 65}, "lowest_empty_orbital": {"eV": 3.83, "percent_on_the_guest": 75}}, "+1": {"is_settled": false, "nearest_atoms_Å": {"O": [2.15, 2.15, 2.15, 2.15, 2.15, 2.15], "Sc": [2.63, 2.63, 2.63, 2.64, 2.64, 2.64]}, "largest_move_of_a_host_atom_Å": 0.16, "the_cell's_moment_μB": 3, "moment_on_the_guest_μB": 1.79, "highest_filled_orbital": {"eV": 3.46, "percent_on_the_guest": 72}, "lowest_empty_orbital": {"eV": 4.25, "percent_on_the_guest": 32}}, "0": {"nearest_atoms_Å": {"O": [2.14, 2.14, 2.14, 2.14, 2.14, 2.14], "Sc": [2.62, 2.62, 2.62, 2.62, 2.62, 2.62]}, "largest_move_of_a_host_atom_Å": 0.14, "the_cell's_moment_μB": 0, "highest_filled_orbital": {"eV": 3.65, "percent_on_the_guest": 50}, "lowest_empty_orbital": {"eV": 4.51, "percent_on_the_guest": 40}}, "-1": {"nearest_atoms_Å": {"O": [2.17, 2.17, 2.17, 2.17, 2.17, 2.17], "Sc": [2.59, 2.59, 2.59, 2.6, 2.59, 2.6]}, "largest_move_of_a_host_atom_Å": 0.12, "the_cell's_moment_μB": 1, "moment_on_the_guest_μB": 0.49, "highest_filled_orbital": {"eV": 4.13, "percent_on_the_guest": 50}, "lowest_empty_orbital": {"eV": 4.69, "percent_on_the_guest": 3}}, "-2": {"nearest_atoms_Å": {"O": [2.18, 2.18, 2.19, 2.19, 2.19, 2.19], "Sc": [2.57, 2.57, 2.57, 2.57, 2.57, 2.58]}, "largest_move_of_a_host_atom_Å": 0.1, "the_cell's_moment_μB": 0, "highest_filled_orbital": {"eV": 4.37, "percent_on_the_guest": 32}, "lowest_empty_orbital": {"eV": 4.71, "percent_on_the_guest": 1}}}}, "HSE06": {"moments_and_shares": "Hirshfeld's and Voronoi's, in our DFT code", "by_charge": {"+4": {"nearest_atoms_Å": {"O": [1.91, 1.91, 1.91, 2.05, 2.05, 2.05]}, "largest_move_of_a_host_atom_Å": 0.61, "the_cell's_moment_μB": 0, "highest_filled_orbital": {"eV": -0.22, "percent_on_the_guest": 0}, "lowest_empty_orbital": {"eV": 4.21, "percent_on_the_guest": 58}}, "+3": {"nearest_atoms_Å": {"O": [1.99, 1.99, 1.99, 2.13, 2.13, 2.13]}, "largest_move_of_a_host_atom_Å": 0.5, "the_cell's_moment_μB": 1, "moment_on_the_guest_μB": 0.74, "highest_filled_orbital": {"eV": 2.14, "percent_on_the_guest": 64}, "lowest_empty_orbital": {"eV": 4.78, "percent_on_the_guest": 52}}, "+2": {"nearest_atoms_Å": {"O": [2.1, 2.1, 2.1, 2.1, 2.1, 2.1]}, "largest_move_of_a_host_atom_Å": 0.19, "the_cell's_moment_μB": 2, "moment_on_the_guest_μB": 1.3, "highest_filled_orbital": {"eV": 2.67, "percent_on_the_guest": 59}, "lowest_empty_orbital": {"eV": 5.39, "percent_on_the_guest": 26}}, "+1": {"nearest_atoms_Å": {"O": [2.15, 2.15, 2.15, 2.15, 2.15, 2.15], "Sc": [2.64, 2.64, 2.64, 2.64, 2.64, 2.64]}, "largest_move_of_a_host_atom_Å": 0.16, "the_cell's_moment_μB": 3, "moment_on_the_guest_μB": 1.77, "highest_filled_orbital": {"eV": 3.88, "percent_on_the_guest": 63}, "lowest_empty_orbital": {"eV": 5.7, "percent_on_the_guest": 20}}, "0": {"nearest_atoms_Å": {"O": [2.15, 2.15, 2.15, 2.15, 2.15, 2.15], "Sc": [2.6, 2.61, 2.61, 2.61, 2.61, 2.61]}, "largest_move_of_a_host_atom_Å": 0.13, "the_cell's_moment_μB": 0, "highest_filled_orbital": {"eV": 4.24, "percent_on_the_guest": 45}, "lowest_empty_orbital": {"eV": 5.87, "percent_on_the_guest": 21}}, "-1": {"nearest_atoms_Å": {"O": [2.18, 2.18, 2.18, 2.18, 2.18, 2.18], "Sc": [2.58, 2.58, 2.58, 2.58, 2.58, 2.58]}, "largest_move_of_a_host_atom_Å": 0.1, "the_cell's_moment_μB": 1, "moment_on_the_guest_μB": 0.5, "highest_filled_orbital": {"eV": 4.7, "percent_on_the_guest": 43}, "lowest_empty_orbital": {"eV": 5.97, "percent_on_the_guest": 2}}}}, "DD-RSH-CAM": {"moments_and_shares": "Hirshfeld's and Voronoi's, in our DFT code", "by_charge": {"+4": {"nearest_atoms_Å": {"O": [1.9, 1.9, 1.9, 2.04, 2.04, 2.04]}, "largest_move_of_a_host_atom_Å": 0.6, "the_cell's_moment_μB": 0, "highest_filled_orbital": {"eV": -0.23, "percent_on_the_guest": 0}, "lowest_empty_orbital": {"eV": 5.77, "percent_on_the_guest": 54}}, "+3": {"nearest_atoms_Å": {"O": [1.99, 1.99, 1.99, 2.12, 2.12, 2.12]}, "largest_move_of_a_host_atom_Å": 0.49, "the_cell's_moment_μB": 1, "moment_on_the_guest_μB": 0.8, "highest_filled_orbital": {"eV": 1.78, "percent_on_the_guest": 66}, "lowest_empty_orbital": {"eV": 6.4, "percent_on_the_guest": 45}}, "+2": {"nearest_atoms_Å": {"O": [2.1, 2.1, 2.1, 2.1, 2.1, 2.1]}, "largest_move_of_a_host_atom_Å": 0.19, "the_cell's_moment_μB": 2, "moment_on_the_guest_μB": 1.39, "highest_filled_orbital": {"eV": 2.69, "percent_on_the_guest": 63}, "lowest_empty_orbital": {"eV": 7.02, "percent_on_the_guest": 21}}, "+1": {"nearest_atoms_Å": {"O": [2.16, 2.16, 2.16, 2.16, 2.16, 2.16], "Sc": [2.63, 2.63, 2.63, 2.63, 2.63, 2.63]}, "largest_move_of_a_host_atom_Å": 0.15, "the_cell's_moment_μB": 3, "moment_on_the_guest_μB": 1.87, "highest_filled_orbital": {"eV": 4.21, "percent_on_the_guest": 65}, "lowest_empty_orbital": {"eV": 7.3, "percent_on_the_guest": 16}}, "0": {"nearest_atoms_Å": {"O": [2.17, 2.17, 2.17, 2.17, 2.18, 2.18], "Sc": [2.58, 2.58, 2.61, 2.61, 2.62, 2.62]}, "largest_move_of_a_host_atom_Å": 0.14, "the_cell's_moment_μB": 2, "moment_on_the_guest_μB": 1.26, "highest_filled_orbital": {"eV": 5.48, "percent_on_the_guest": 38}, "lowest_empty_orbital": {"eV": 7.31, "percent_on_the_guest": 19}}, "-1": {"nearest_atoms_Å": {"O": [2.19, 2.19, 2.19, 2.19, 2.19, 2.19], "Sc": [2.57, 2.57, 2.57, 2.57, 2.57, 2.57]}, "largest_move_of_a_host_atom_Å": 0.09, "the_cell's_moment_μB": 1, "moment_on_the_guest_μB": 0.51, "highest_filled_orbital": {"eV": 5.36, "percent_on_the_guest": 41}, "lowest_empty_orbital": {"eV": 7.49, "percent_on_the_guest": 8}}, "-2": {"nearest_atoms_Å": {"O": [2.21, 2.21, 2.21, 2.21, 2.21, 2.21], "Sc": [2.54, 2.54, 2.54, 2.55, 2.56, 2.56]}, "largest_move_of_a_host_atom_Å": 0.14, "the_cell's_moment_μB": 0, "highest_filled_orbital": {"eV": 5.32, "percent_on_the_guest": 22}, "lowest_empty_orbital": {"eV": 7.53, "percent_on_the_guest": 1}}}}}, "structure": {"host": {"relaxed_in": "r²SCAN", "relaxed_by": "our DFT code", "cell": {"a": 9.834}, "sites": [["Sc", "8a", 0, 0, 0], ["Sc", "24d", 0.2859, 0, 0.25], ["O", "48e", 0.0955, 0.1415, 0.6312]], "starting_structure": "a measured one from the Crystallography Open Database"}, "defect_in_r²SCAN": {"supercell_vectors_Å": [[0.0, 0.0, -9.834], [0.0, 9.834, 0.0], [9.834, 0.0, 0.0]], "the_16_nearest_atoms_from_the_guest_by_charge_Å": {"+4": [["O", 0.09, 0.06, -1.92], ["O", -1.92, 0.09, 0.06], ["O", 0.06, -1.92, 0.09], ["O", 0.13, -0.16, 2.05], ["O", -0.16, 2.05, 0.13], ["O", 2.05, 0.13, -0.16], ["Sc", -1.53, -1.53, -1.53], ["Sc", 1.46, 1.81, -1.32], ["Sc", -1.32, 1.45, 1.81], ["Sc", 1.81, -1.32, 1.45], ["O", -0.21, -2.63, -2.54], ["O", -2.54, -0.21, -2.63], ["O", -2.63, -2.54, -0.21], ["O", 2.83, 0.16, 2.46], ["O", 2.46, 2.83, 0.16], ["O", 0.16, 2.46, 2.83]], "+3": [["O", -1.98, 0.17, 0.11], ["O", 0.17, 0.11, -1.98], ["O", 0.11, -1.98, 0.17], ["O", -0.16, 2.12, 0.13], ["O", 0.13, -0.16, 2.12], ["O", 2.12, 0.13, -0.16], ["Sc", -1.45, -1.45, -1.45], ["Sc", 1.81, -1.3, 1.46], ["Sc", 1.46, 1.81, -1.31], ["Sc", -1.31, 1.46, 1.81], ["O", -0.18, -2.61, -2.51], ["O", -2.5, -0.18, -2.61], ["O", -2.61, -2.51, -0.18], ["Sc", -3.29, -1.17, 1.32], ["Sc", 1.33, -3.29, -1.17], ["Sc", -1.17, 1.33, -3.29]], "+2": [["O", -1.44, -0.98, -1.18], ["O", 1.44, 0.98, 1.18], ["O", 0.98, 1.18, -1.43], ["O", -1.18, 1.44, 0.97], ["O", 1.18, -1.44, -0.97], ["O", -0.98, -1.18, 1.43], ["Sc", -0.02, 0.34, 2.64], ["Sc", 0.02, -0.34, -2.64], ["Sc", -2.65, -0.02, 0.34], ["Sc", 0.34, 2.65, 0.02], ["Sc", 2.65, 0.02, -0.34], ["Sc", -0.34, -2.65, -0.02], ["O", -3.43, 1.07, -1.18], ["O", 3.43, -1.07, 1.18], ["O", 1.07, -1.18, 3.43], ["O", -1.18, 3.43, -1.07]], "+1, not settled": [["O", -1.17, 1.47, 1.05], ["O", 1.05, 1.17, -1.46], ["O", -1.05, -1.17, 1.47], ["O", -1.47, -1.05, -1.17], ["O", 1.47, 1.05, 1.17], ["O", 1.17, -1.47, -1.05], ["Sc", 0.35, 2.61, 0.01], ["Sc", 0.01, -0.35, -2.61], ["Sc", -0.01, 0.35, 2.61], ["Sc", -2.61, -0.01, 0.35], ["Sc", 2.61, 0.01, -0.35], ["Sc", -0.35, -2.61, -0.01], ["O", -3.42, 1.07, -1.18], ["O", -1.18, 3.42, -1.07], ["O", -1.07, 1.18, -3.42], ["O", 1.07, -1.18, 3.42]], "0": [["O", 1.02, 1.19, -1.46], ["O", -1.19, 1.46, 1.02], ["O", -1.02, -1.19, 1.46], ["O", -1.46, -1.02, -1.19], ["O", 1.46, 1.02, 1.19], ["O", 1.19, -1.46, -1.02], ["Sc", -0.03, 0.34, 2.59], ["Sc", 0.03, -0.35, -2.59], ["Sc", 2.59, 0.03, -0.35], ["Sc", 0.34, 2.59, 0.03], ["Sc", -2.59, -0.03, 0.35], ["Sc", -0.35, -2.6, -0.03], ["O", 3.41, -1.08, 1.19], ["O", -3.42, 1.07, -1.19], ["O", -1.19, 3.42, -1.08], ["O", -1.08, 1.18, -3.42]], "-1": [["O", -1.47, -1.07, -1.18], ["O", 1.47, 1.07, 1.18], ["O", -1.18, 1.48, 1.07], ["O", 1.18, -1.48, -1.06], ["O", 1.07, 1.18, -1.47], ["O", -1.07, -1.18, 1.47], ["Sc", 0.01, -0.34, -2.57], ["Sc", -0.01, 0.34, 2.57], ["Sc", 2.57, 0.01, -0.34], ["Sc", 0.34, 2.57, 0.01], ["Sc", -2.57, -0.01, 0.34], ["Sc", -0.34, -2.57, -0.01], ["O", -1.08, 1.19, -3.43], ["O", 1.08, -1.19, 3.43], ["O", 3.43, -1.08, 1.19], ["O", -1.19, 3.43, -1.08]], "-2": [["O", -1.49, -1.09, -1.17], ["O", -1.17, 1.49, 1.09], ["O", 1.49, 1.09, 1.17], ["O", 1.1, 1.17, -1.49], ["O", 1.17, -1.49, -1.09], ["O", -1.09, -1.17, 1.49], ["Sc", 0.34, 2.55, 0.0], ["Sc", 0.0, -0.34, -2.55], ["Sc", 0.01, 0.34, 2.55], ["Sc", 2.55, -0.01, -0.34], ["Sc", -2.55, 0.0, 0.34], ["Sc", -0.34, -2.55, 0.01], ["O", -1.07, 1.18, -3.44], ["O", -1.18, 3.45, -1.07], ["O", -3.45, 1.07, -1.18], ["O", 1.07, -1.19, 3.45]]}}}, "notes": {"on all the methods": ["Charges from +4 to −2 were calculated, in a supercell of 80 atoms whose images lie 9.8 Å apart. There, at one mean-value k-point, away from Γ, VASP relaxed 111 defect structures with PBEsol, and then, with r²SCAN, the best at each charge that the defect held. A relaxation stops, often at its first step in the second functional, once it is predicted to gain under 4 meV more in the first or 8 meV in the second (16 after its first step), and that gain is counted. One that runs out of steps may have up to 50 meV left. The size correction (after Kumagai and Oba) uses a static permittivity of 15.6. Of the structures in PBEsol, 84 began from random places, at charges of +4, +3, +2, +1, 0, −1 and −2. Where PBEsol left other forms near the best there, the lowest few were relaxed in r²SCAN too. Last, three in PBEsol began from the best structure of a nearby charge. That stage found no clearly lower state that is counted.", "Only its likeliest places and some random ones were calculated, so a lower one may have been missed.", "A guest that takes a host atom's site, and leaves that atom between the others, can count as this defect too, but the search often misses such forms. The values aren't compared with those of the two as separate defects, which may cost less.", "Only the nearest neighbours are listed, so longer bonds may be left out.", "Every value leaves out spin–orbit coupling, which in r²SCAN hardly changes the host's gap.", "The host was relaxed with its symmetry kept. On a coarser k-mesh that both codes took, VASP's gap with the supercell's PAW files differs from our DFT code's in HSE06 by −0.010 eV (−0.2%), and in DD-RSH-CAM by +0.015 eV (+0.2%).", "DD-RSH-CAM's share of exact exchange comes from the electronic permittivity in r²SCAN, and wasn't made self-consistent. Fitted to the screening in the random-phase approximation on r²SCAN's bands, its inverse range is 1.45 Å⁻¹.", "The search can still miss a lower structure. In 91 settled defects of a random sample, twelve further random starting structures at each charge that they held lowered the least energy at some Fermi level by over 0.1 eV in 11, in r²SCAN's first supercell. The median of those falls was 0.4 eV (17% of the gap), and the largest 1.9 eV. Counting unstable charges too, 27 of 424 states fell by over 0.1 eV. This record's values include no such further random structures.", "To scale any error here, 0.1 eV is 1.8% of this crystal's gap in HSE06. The tests and other runs of ours that the methods' notes cite mostly used earlier builds of the programs."], "on r²SCAN": ["Aligned by the mean electrostatic potential, HSE06's valence-band top lies 0.68 eV below r²SCAN's, and its conduction-band bottom 0.57 eV above r²SCAN's, whose gap is 4.45 eV with the supercell's settings. Unless it is said below, a deep level stays put while those edges move, so its depth changes by that edge's shift.", "With r²SCAN, VASP also relaxed the states that are stable or nearly so in a larger supercell, of 160 atoms whose images lie 13.9 Å apart, and corrected them likewise. That changed their energies by −0.12 eV at +4, −0.08 eV at +3, −0.03 eV at +2, −0.03 eV at +1, −0.01 eV at 0, +0.01 eV at −1 and 0.00 eV at −2. The results include those changes, while the structures and the relaxation that follows a capture are the first cell's. Any other charge takes the change of the nearest one that was repeated. Counting from the valence-band top, the first cell alone gave (+4/+3) at 2.51 eV; (+3/+2) at 3.03 eV; (+2/+1) at 4.07 eV; (+1/0) at 4.57 eV; (0/−1) at 5.12 eV; (−1/−2) at 5.54 eV.", "At a charge of +4, it has 6 O at 1.92 to 2.06 Å. At a charge of +3, with one unpaired electron and 79% of the atoms' spin on one Ti, it has 6 O at 1.99 to 2.13 Å. At a charge of +2, with two unpaired electrons and 73% of the atoms' spin on one Ti, it has 6 O at 2.10 Å. At a charge of +1, with three unpaired electrons and 69% of the atoms' spin on one Ti, it has 6 O at 2.15 Å. At a charge of 0, it has 6 O at 2.14 Å.", "At a charge of +2 the defect can capture a hole from the valence-band top, which frees 3.09 eV. The atoms then rearrange, by 16.4 amu^½ Å in mass-weighted distance, and give 1.21 eV to phonons, so the emission peaks at 1.88 eV. Of that relaxation, 0.35 eV is the correction for the cell's size, mostly for the ions' polarisation beyond it. The motion and its forces are only those within the cell. An atom moves by 1.5 Å or more, even to the nearest copy of the final structure. Any error in HSE06's gap passes into these energies. One pair of parabolas doesn't describe so long a move, so the phonons' energy, the Huang–Rhys factor and the barrier can't be trusted. This isn't the light of a transition within Ti's own d or f shells, which wasn't calculated. The hole is taken from its band's edge, though by this method it first traps itself in this crystal, by 0.43 eV, which would lower the zero-phonon line by as much. In our tests of an earlier version of this method in GaN, emission peaks were 0.15 to 0.9 eV too low, or 4 to 26% of its gap.", "Where Ti has a partly filled d or f shell, its levels are less sure, since r²SCAN misplaces such a shell. The spin isn't settled, since in the first supercell, with one unpaired electron the charge of +1 lies only about 0.12 eV higher than with three. That near the conduction-band bottom, and at so high a charge, (−1/−2) may not lie in the gap at all, given the error of the correction for the cell's size.", "With the Fermi level less than 2.73 eV above the valence-band top its energy is below zero, so it would form until it had pushed the Fermi level back.", "The size correction reaches 2.5 eV in the first supercell, so the energy at a charge of +4 and +3 is less sure. The level (0/−1) lies inside r²SCAN's own conduction band, and would leave the gap if it moved with that edge to HSE06's. The level (−1/−2) lies inside r²SCAN's own conduction band, and would leave the gap if it moved with that edge to HSE06's. Its structure at a charge of −1 and −2 isn't described here, and may differ by bonds that are broken or made. HSE06 often makes so wide a gap too narrow, by a few tenths of an eV or, in the widest, by over 2 eV, so levels may lie further from one edge or both than is given, and one just inside the true gap may be missed. The edges' error also passes into the formation energies of charged states, and of those with a shallow or localised carrier.", "The chemical potentials rest on energies at 0 K in r²SCAN, by our DFT code, of the elements, the host and any competing phases, each relaxed within its symmetry and searched for lower magnetic states in small cells. Those phases were picked from lists of known and predicted crystals by earlier calculations and learned potentials' estimates, so one may have been missed. Unmeasured cells that seem to be only the host with a little of the guest weren't counted."], "on HSE06": ["Our DFT code then relaxed the perfect cell and ten of the defect's structures in HSE06, on the same lattice. The perfect cell's atoms moved by up to 0.01 Å, which gained 0.01 eV, and the defect's structures were given the same moves beforehand. The valence-band top and the gap of 5.71 eV are HSE06's by our DFT code for the crystal's own cell, whose atoms were relaxed likewise, but on a k-mesh and with its symmetry kept. That widened the gap by 0.02 eV.", "At each structure's end our DFT code searched for a lower electronic state, with the net spin free. The atoms were held in that search, so it can miss a state that is lower only once they have moved. At a charge of −2 the state that counts is that search's, with opposed moments and no net spin, and lies 0.05 eV below the state with no net spin from which the search began, which is part of its gain on relaxing.", "At a charge of 0 the defect was also relaxed from the structure and spin that it has in DD-RSH-CAM, which gave no clearly lower state that it holds tightly.", "With r²SCAN, VASP also relaxed the states that are stable or nearly so in a larger supercell, of 160 atoms whose images lie 13.9 Å apart, and corrected them likewise. That changed their energies by −0.12 eV at +4, −0.08 eV at +3, −0.03 eV at +2, −0.03 eV at +1, −0.01 eV at 0, +0.01 eV at −1 and 0.00 eV at −2. HSE06 wasn't run in that cell, and its energies at those charges are given the same changes. Any other charge takes the change of the nearest one that was repeated.", "As the Fermi level rises through the gap, the defect's charge goes from +4 to +3, then +2, then +1, then 0, then −1. (+4/+3) lies 2.48 eV above the valence-band top and 3.24 eV below the conduction-band bottom. (+3/+2) lies 3.13 eV above the valence-band top and 2.58 eV below the conduction-band bottom. (+2/+1) lies 4.31 eV above the valence-band top and 1.40 eV below the conduction-band bottom. (+1/0) lies 5.07 eV above the valence-band top and 0.65 eV below the conduction-band bottom. (0/−1) lies 5.46 eV above the valence-band top and 0.25 eV below the conduction-band bottom.", "Counting from the valence-band top, the study from r²SCAN's energies, in HSE06's gap of 5.69 eV on r²SCAN's structure, has (+4/+3) at 2.54 eV; (+3/+2) at 3.09 eV; (+2/+1) at 4.06 eV; (+1/0) at 4.59 eV; (0/−1) at 5.14 eV; (−1/−2) at 5.54 eV.", "At a charge of +4, it has 6 O at 1.91 to 2.05 Å. At a charge of +3, with one unpaired electron and 75% of the atoms' spin on one Ti, it has 6 O at 1.99 to 2.13 Å. At a charge of +2, with two unpaired electrons and 65% of the atoms' spin on one Ti, it has 6 O at 2.10 Å. At a charge of +1, with three unpaired electrons and 59% of the atoms' spin on one Ti, it has 6 O at 2.15 Å. At a charge of 0, it has 6 O at 2.15 Å and 6 Sc at 2.61 Å.", "The defect's own relaxation in HSE06 gained 0.03 eV at +4, 0.03 eV at +3, 0.02 eV at +2, 0.01 eV at +1, 0.01 eV at 0, 0.03 eV at −1 and 0.12 eV at −2.", "At a charge of +2 the defect can capture a hole from the valence-band top, which frees 3.13 eV. The atoms then rearrange, by 16.2 amu^½ Å in mass-weighted distance, and give 1.09 eV to phonons, so the emission peaks at 2.04 eV. Of that relaxation, 0.34 eV is the correction for the cell's size, mostly for the ions' polarisation beyond it. The motion and its forces are only those within the cell. An atom moves by 1.5 Å or more, even to the nearest copy of the final structure. Any error in HSE06's gap passes into these energies. One pair of parabolas doesn't describe so long a move, so the phonons' energy, the Huang–Rhys factor and the barrier can't be trusted. This isn't the light of a transition within Ti's own d or f shells, which wasn't calculated. This hybrid's light, as it's calculated here, wasn't checked against measurement.", "Where Ti has a partly filled d or f shell, its levels are less sure, since its starting structures and spins come from semilocal functionals, and a hybrid too can misplace such a shell.", "HSE06 often makes so wide a gap too narrow, by a few tenths of an eV or, in the widest, by over 2 eV, so levels may lie further from one edge or both than is given, and one just inside the true gap may be missed."], "on DD-RSH-CAM": ["Our DFT code then relaxed the perfect cell and nine of the defect's structures in DD-RSH-CAM, on the same lattice. The perfect cell's atoms moved by up to 0.01 Å, which gained 0.05 eV, and the defect's structures were given the same moves beforehand. The valence-band top and the gap of 7.28 eV are DD-RSH-CAM's by our DFT code for the crystal's own cell, whose atoms were relaxed likewise, but on a k-mesh and with its symmetry kept. That widened the gap by 0.05 eV. DD-RSH-CAM's share of exact exchange falls from 100% at short range to 24% at long range, which is the inverse of the crystal's electronic permittivity, and is half way between at 0.3 Å.", "At each structure's end our DFT code searched for a lower electronic state, with the net spin free. The atoms were held in that search, so it can miss a state that is lower only once they have moved. At a charge of −2 the state that counts is that search's, with opposed moments and no net spin, and lies 0.15 eV below the state with no net spin from which the search began, which is part of its gain on relaxing.", "With r²SCAN, VASP also relaxed the states that are stable or nearly so in a larger supercell, of 160 atoms whose images lie 13.9 Å apart, and corrected them likewise. That changed their energies by −0.12 eV at +4, −0.08 eV at +3, −0.03 eV at +2, −0.03 eV at +1, −0.01 eV at 0, +0.01 eV at −1 and 0.00 eV at −2. DD-RSH-CAM wasn't run in that cell, and its energies at those charges are given the same changes. Any other charge takes the change of the nearest one that was repeated.", "As the Fermi level rises through the gap, the defect's charge goes from +4 to +3, then +2, then +1, then 0, then −1, then −2. (+4/+3) lies 3.13 eV above the valence-band top and 4.15 eV below the conduction-band bottom. (+3/+2) lies 3.97 eV above the valence-band top and 3.31 eV below the conduction-band bottom. (+2/+1) lies 5.39 eV above the valence-band top and 1.89 eV below the conduction-band bottom. (+1/0) lies 6.46 eV above the valence-band top and 0.82 eV below the conduction-band bottom. (0/−1) lies 6.60 eV above the valence-band top and 0.68 eV below the conduction-band bottom. (−1/−2) lies 6.81 eV above the valence-band top and 0.47 eV below the conduction-band bottom.", "Counting from the valence-band top, the study from r²SCAN's energies, in HSE06's gap of 5.7 eV, has (+4/+3) at 2.54 eV; (+3/+2) at 3.09 eV; (+2/+1) at 4.06 eV; (+1/0) at 4.59 eV; (0/−1) at 5.14 eV; (−1/−2) at 5.54 eV. That puts (+4/+3) 3.15 eV, (+3/+2) 2.61 eV, (+2/+1) 1.63 eV, (+1/0) 1.10 eV, (0/−1) 0.55 eV and (−1/−2) 0.16 eV below HSE06's conduction-band bottom.", "At a charge of +4, it has 6 O at 1.90 to 2.04 Å. At a charge of +3, with one unpaired electron and 80% of the atoms' spin on one Ti, it has 6 O at 1.99 to 2.12 Å. At a charge of +2, with two unpaired electrons and 69% of the atoms' spin on one Ti, it has 6 O at 2.10 Å. At a charge of +1, with three unpaired electrons and 62% of the atoms' spin on one Ti, it has 6 O at 2.16 Å and 1 Sc at 2.63 Å. At a charge of 0, with two unpaired electrons and 62% of the atoms' spin on one Ti, it has 6 O at 2.17 Å and 6 Sc at 2.58 to 2.62 Å.", "The defect's own relaxation in DD-RSH-CAM gained 0.11 eV at +4, 0.07 eV at +3, 0.03 eV at +2, 0.02 eV at +1, 0.04 eV at 0, 0.06 eV at −1 and 0.31 eV at −2.", "At a charge of +2 the defect can capture a hole from the valence-band top, which frees 3.97 eV. The atoms then rearrange, by 16.1 amu^½ Å in mass-weighted distance, and give 1.24 eV to phonons, so the emission peaks at 2.73 eV. Of that relaxation, 0.35 eV is the correction for the cell's size, mostly for the ions' polarisation beyond it. The motion and its forces are only those within the cell. An atom moves by 1.5 Å or more, even to the nearest copy of the final structure. Any error in DD-RSH-CAM's gap passes into these energies. One pair of parabolas doesn't describe so long a move, so the phonons' energy, the Huang–Rhys factor and the barrier can't be trusted. This isn't the light of a transition within Ti's own d or f shells, which wasn't calculated. This hybrid's light, as it's calculated here, wasn't checked against measurement.", "Where Ti has a partly filled d or f shell, its levels are less sure, since its starting structures and spins come from semilocal functionals, and a hybrid too can misplace such a shell.", "The charges 0 and −1 are stable by 0.10 eV at most, which is within this method's error, so they may not all be stable. In our tests on oxides of Zn, Cd or main-group metals, DD-RSH-CAM's gap was usually wider than the measured one, in nine of them by 0.7 eV on average. So this gap may be too wide, and levels may lie nearer one edge or both than is given."]}, "run_times": ["HSE06 single point, with a search for lower states, in our DFT code (80 atoms): 18 s on one H200.", "HSE06 relaxation, with a search for lower states, in our DFT code (80 atoms): 15 s on one H200.", "HSE06 band edges of the host in our DFT code (40 atoms): 44 s on 16 vCPUs (AMD EPYC).", "HSE06 relaxation of the host's own cell in our DFT code (40 atoms): 368 s on 8 vCPUs (Intel Xeon).", "HSE06 band edges of the host in our DFT code (40 atoms): 79 s on 8 vCPUs (AMD EPYC).", "HSE06 relaxation, with a search for lower states, in our DFT code, 11 runs (81 atoms): 727 to 8,670 s each on 8 vCPUs (AMD EPYC, Intel Xeon).", "DD-RSH-CAM single point, with a search for lower states, in our DFT code, 2 runs (80 to 81 atoms): 509 to 4,959 s each on 8 vCPUs (AMD EPYC, Intel Xeon).", "DD-RSH-CAM relaxation, with a search for lower states, in our DFT code, 11 runs (80 to 81 atoms): 453 to 4,674 s each on 8 vCPUs (AMD EPYC, Intel Xeon).", "DD-RSH-CAM band edges of the host in our DFT code, 2 runs (40 atoms): 67 to 193 s each on 16 vCPUs (AMD EPYC, Intel Xeon).", "DD-RSH-CAM relaxation of the host's own cell in our DFT code (40 atoms): 847 s on 8 vCPUs (Intel Xeon).", "HSE06 single point, with a search for lower states, in our DFT code (81 atoms): 3,821 s on 8 vCPUs (Intel Xeon).", "HSE06 single point of a reference in our DFT code (2 atoms): 37 s on 8 vCPUs (AMD EPYC).", "r²SCAN single point, with a search for lower states, in our DFT code, 8 runs (80 to 81 atoms): 55 to 265 s each on 8 vCPUs (AMD EPYC, Intel Xeon).", "r²SCAN single point of a reference in our DFT code (2 atoms): 6 s on 8 vCPUs (AMD EPYC).", "G₀W₀ of the host in our DFT code (40 atoms): 17 s on 16 vCPUs (AMD EPYC).", "G₀W₀ of a doped supercell in our DFT code, 3 runs (81 atoms): 138 to 211 s each on 16 vCPUs (Intel Xeon)."]}